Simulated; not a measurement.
{"formula": "LaCeNi2Ge4", "space_group": "Amm2", "property": "relaxed structure and formation energy", "method": {"name": "r²SCAN", "program": "dft", "known_error": "On alloys and other crystals with few anions or none in our tests, it missed measured formation enthalpies by 0.05 eV per atom and volumes by 1.5% on average. Its competing phases and elements may have used any of our builds. Put on one zero, their energies agreed within 0.13 meV per atom in nine of ten, but about one magnetic run in fifty ended in another state."}, "notes": ["A learned potential took the relaxation's first steps, and DFT finished it. No distortion of lower symmetry was looked for, except any that an order of spins or orbitals brings, so the crystal may be unstable against one.", "The hull is built from a list of measured and predicted phases of these elements, in the same method. Most of those were relaxed by a learned potential and then loosely by DFT, which in a few left the potential's cell as it was.", "In our tests the cohesive energies of 22 transition metals missed by 0.4 eV per atom on average, and a compound carries its elements' errors in proportion.", "The states at the Fermi level are averaged over about 0.1 eV.", "A label such as Ni1 counts that element's sites, in the structure's order.", "Our list of phases has no other structure of this formula, so none was compared.", "r²SCAN leaves the 4f electron of trivalent Ce at the Fermi level, which can make an insulator a metal. A partly filled 4f shell has several states in r²SCAN, and a calculation can end in one that is up to 0.1 eV per atom above the lowest.", "r²SCAN can give a metal moments that are too large, or that the real one lacks, and can choose the wrong order.", "The moment on Ce is the spin alone, without the orbital moment, which opposes the spin and is usually larger."], "structure": {"cell": {"a": 4.224, "b": 4.292, "c": 16.758}, "sites": [["La", "2a", 0, 0, 0], ["Ce", "2b", 0.5, 0, 0.2187], ["Ni", "2a", 0, 0, 0.7907], ["Ni", "2b", 0.5, 0, 0.4254], ["Ge", "2a", 0, 0, 0.3576], ["Ge", "2a", 0, 0, 0.6525], ["Ge", "2b", 0.5, 0, 0.5666], ["Ge", "2b", 0.5, 0, 0.8576]], "relaxed_in": "r²SCAN", "before_relaxation": {"source": "a calculated one from the Open Quantum Materials Database", "space_group": "Pm", "cell": {"a": 4.307, "b": 4.265, "c": 8.746, "beta": 104.19}, "sites": [["La", "1a", 0, 0, 0], ["Ce", "1b", 0.2249, 0.5, 0.4353], ["Ni", "1a", 0.7902, 0, 0.5817], ["Ni", "1b", 0.4364, 0.5, 0.8545], ["Ge", "1a", 0.3586, 0, 0.7183], ["Ge", "1a", 0.6655, 0, 0.3037], ["Ge", "1b", 0.5602, 0.5, 0.1332], ["Ge", "1b", 0.8673, 0.5, 0.7175]]}}, "values": {"formation_energy_eV_per_atom": -0.793, "energy_above_hull_meV_per_atom": 1, "cohesive_energy_eV_per_atom": 4.88, "band_gap_eV": 0.0, "states_at_fermi_level_per_eV_per_atom": 0.57, "unenhanced_sommerfeld_coefficient_mJ_per_K2_per_mol_of_atoms": 1.35, "density_g_per_cm3": 7.51, "volume_Å3_per_atom": 18.99, "magnetic_order": "antiferromagnetic", "kind_of_order_is_decided_in_this_method": true, "net_moment_μB_per_formula_unit": 0.0, "dimensions_of_bonding": 3, "is_polar": true, "nearest_neighbours_Å": {"Ni–Ge": 2.32, "Ce–Ge": 3.14, "La–Ge": 3.19}, "neighbours": {"La": "10 Ge (2 at 3.19, 6 at 3.21 and 2 at 3.34 Å) and 4 Ni at 3.26 Å", "Ce": "10 Ge at 3.14 to 3.33 Å and 4 Ni at 3.24 Å", "Ni1": "5 Ge (1 at 2.32, 2 at 2.39 and 2 at 2.42 Å) and 4 Ce at 3.24 Å", "Ni2": "5 Ge (1 at 2.37, 2 at 2.40 and 2 at 2.43 Å) and 4 La at 3.26 Å", "Ge1 and Ge4": "4 Ni at 2.39 to 2.43 Å, 4 Ge at 3.01 Å, 2 Ce at 3.14 to 3.17 Å and 2 La at 3.19 to 3.21 Å", "Ge2": "1 Ni at 2.32 Å, 2 Ge at 2.56 Å, 4 Ce at 3.21 Å and 2 La at 3.34 Å", "Ge3": "1 Ni at 2.37 Å, 2 Ge at 2.56 Å, 4 La at 3.21 Å and 2 Ce at 3.33 Å"}, "shortest_distances_of_other_pairs_Å": {"Ni–Ni": 3.76}, "lowest_mixture_of_other_formulas": [{"formula": "CeNiGe2", "space_group": "Cmcm", "share_of_atoms": 0.5, "formation_energy_eV_per_atom": -0.778, "structure_is_from": "the Materials Project"}, {"formula": "LaNiGe2", "space_group": "Cmcm", "share_of_atoms": 0.5, "formation_energy_eV_per_atom": -0.809, "structure_is_from": "the Materials Project"}], "energy_above_that_mixture_meV_per_atom": 1}, "notes_on_the_results": {"notes": ["The crystal's relaxation began in space group Pm with 8 atoms in the primitive cell, and ended within 0.03 Å of the higher symmetry of space group Amm2.", "The formation energy is relative to double hcp La, fcc Ce, ferromagnetic fcc Ni and diamond Ge.", "The relaxed crystal is itself among the listed phases, one from OQMD."]}, "run_times": {"relaxation_and_ground_state": ["The learned potential PET-OMat, first guess at the structure, which DFT may not use (8 atoms): 9 s on 4 vCPUs (Intel Xeon).", "r²SCAN single point (8 atoms, 72 k-points, spin-polarised): 2.9 min on 4 vCPUs (Intel Xeon).", "r²SCAN single point, 10 runs (spin-polarised): from 50 s (8 atoms, 270 k-points, light settings) to 11 min (16 atoms, 288 k-points) on 16 vCPUs (Intel Xeon), summing to 29 min.", "r²SCAN relaxation, 5 runs (spin-polarised): from 4.8 min (16 atoms, 288 k-points, 4 steps) to 19 min (16 atoms, 135 k-points, 6 steps) on 16 vCPUs, summing to 49 min.", "r²SCAN relaxation (16 atoms, 288 k-points, spin-polarised, 4 steps): 13 min on 32 vCPUs (Intel Xeon).", "r²SCAN single point (8 atoms, 270 k-points, light settings): 24 s on 4 vCPUs (Intel Xeon).", "r²SCAN single point (16 atoms, 168 k-points, spin-polarised, light settings): 36 s on 16 vCPUs (Intel Xeon).", "r²SCAN relaxation (8 atoms, 270 k-points, 7 steps): 32 s on 16 vCPUs (Intel Xeon).", "r²SCAN single point with band energies (16 atoms, 288 k-points, bands at 123 k-points, spin-polarised): 6.8 min on 16 vCPUs (Intel Xeon).", "Together these used 30 vCPU-hours."]}}